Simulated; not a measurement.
{"formula": "Ti4Mo3Ni", "space_group": "Pmmm", "property": "optical response and colour of a metal", "method": {"name": "r²SCAN", "program": "dft", "known_error": "In our tests on 21 metals, its reflectance near 633 nm missed the measured one by 4 percentage points in the median, but by 19 to 28 in copper, TiN and AuAl₂, and in an earlier test by 38 in VN."}, "notes": ["The spectrum is that of independent particles, without local fields or spin–orbit coupling. The free electrons' damping isn't calculated, but taken as 0.1 eV. The transitions between bands are smeared by 0.1 eV, and their lifetimes, which would smooth peaks and dips, are left out.", "A reflectance is a flat surface's at normal incidence, and the colour is that of its mirror reflection in daylight. They and ε are means over polarisations. The film is free-standing and has that mean ε, and the sunlight is AM1.5G. The sphere is far smaller than the wavelength, and a value for a range is a mean over photon energy.", "The lowest plasmon is taken as the first energy at which ε₁ rises through zero with an ε₂ under 2, or under 5 if that zero is sharp. The strongest peak of energy loss can lie far higher. Over 8 eV ε₁ often grazes zero, so the plasmon can be many eV wide, and another zero could have counted. Its energy hasn't been tested against measurement."], "values": {"unscreened_plasma_energy_of_free_electrons_eV": 5.34, "least_unscreened_plasma_energy_over_polarisations_eV": 4.17, "polarisation_of_plasmon_and_onset": "along a", "lowest_plasmon_eV": 11.79, "interband_onset_eV": null, "reflectance_percent": {"450 nm": 54, "550 nm": 56, "633 nm": 60, "650 nm": 61}, "permittivity_at_633_nm": {"ε1": -5.2, "ε2": 21}, "interband_ε2": {"0.5 eV": 119, "0.75 eV": 69, "1 eV": 53, "1.25 eV": 34, "1.5 eV": 23, "2 eV": 21, "3 eV": 19, "5 eV": 12}, "plasmonic_quality_−ε1/ε2_at_633_nm": 0.24, "colour_CIELAB": {"L*": 80, "a*": 2, "b*": 2, "C*": 3}, "sunlight_absorbed_by_an_opaque_piece_percent": 33, "daylight_through_a_10_nm_film_percent": 21, "width_of_hyperbolic_range_eV": 0.0, "absorption_of_a_small_sphere_in_water_um2_per_um3": {"400 to 700 nm": 13, "700 to 1350 nm": 4.0}, "mean_interband_ε2_from_800_to_2500_nm": 54}, "structure": {"cell": {"a": 3.134, "b": 4.447, "c": 8.669}, "sites": [["Ti", "1a", 0, 0, 0], ["Ti", "1c", 0, 0, 0.5], ["Ti", "2r", 0, 0.5, 0.2566], ["Mo", "1f", 0.5, 0.5, 0], ["Mo", "2s", 0.5, 0, 0.2564], ["Ni", "1h", 0.5, 0.5, 0.5]], "relaxed_in": "r²SCAN", "starting_structure": "a calculated one from the Alexandria database"}, "ground_state": {"method": "r²SCAN", "program": "dft", "energy_above_hull_meV_per_atom": 62, "magnetic_order": "none"}, "notes_on_the_results": {"notes": ["The free electrons' plasma energy is 5.34 eV (6.6 along a, 5.0 along b and 4.2 along c). The plasmon is given for light polarised along a, where the crystal conducts best. That polarisation's ε₁ first rises through zero at 3.38 eV, but with an ε₂ of 16 that is too damped to count as a plasmon. The lowest zero that is sharp, or has little loss, is the plasmon at 11.79 eV.", "Up to 8 eV, the mean ε₂ of the transitions between bands has a local peak of 23 at 3.9 eV. For light polarised along a, the ε₂ of the transitions between bands is already over 1 at 0.3 eV, the lowest energy that is looked at, so no onset is given. A clear window, in which it stays under 1 just above the plasmon, is looked for only where the plasmon lies under 5 eV.", "At 633 nm, depending on the polarisation, it reflects 62% along a, 57% along b and 61% along c, a contrast of 5 points.", "The absorption of a small sphere of it in water has no strong, clear peak between 0.5 and 5 eV, but rises to 35 μm² per μm³ by 5 eV. The sphere's plasmon needs ε₁ near −3.5 and a small ε₂.", "From 2.13 eV to 3.37 eV, ε₁ is negative for one polarisation and positive for another. But to count as hyperbolic it has to be larger in size than ε₂ in both, and no such range is 0.05 eV wide. Within that stretch it comes nearest at 2.76 eV, where ε is −3.4 + 17i along a, 2.6 + 20i along b and 0.06 + 21i along c."]}, "run_times": {"this_property": ["r²SCAN single point with independent-particle optics (8 atoms, 504 k-points, 252-point k-mesh for the optics, 135 bands, k·p interpolation between the k-points): 2.1 min on 4 vCPUs (AMD EPYC)."]}}